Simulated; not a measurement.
{"formula": "Ta2FeB2", "space_group": "P4/mbm", "property": "relaxed structure and formation energy", "method": {"name": "r²SCAN", "program": "dft", "known_error": "On magnetic metals in our tests, it missed measured formation enthalpies by 0.08 eV per atom and volumes by 2% on average."}, "notes": ["A learned potential took the relaxation's first steps, and DFT finished it. No distortion of lower symmetry was looked for, except any that an order of spins or orbitals brings, so the crystal may be unstable against one.", "The values with spin–orbit coupling rest on a further run, with no atom moved and the spins started along c. All the others leave it out.", "The hull is built from a list of measured and predicted phases of these elements, in the same method. Most of those were relaxed by a learned potential and then loosely by DFT, which in a few left the potential's cell as it was.", "In our tests the cohesive energies of 22 transition metals missed by 0.4 eV per atom on average, and a compound carries its elements' errors in proportion.", "The states at the Fermi level are averaged over about 0.1 eV.", "The formation energy is relative to bcc Ta, ferromagnetic bcc Fe and α-rhombohedral B.", "Our list of phases has no other structure of this formula, so none was compared.", "The relaxed crystal is itself among the listed phases, one from the Materials Project.", "r²SCAN puts the magnetic metals Cr, Fe and Co too low in energy beside many of their compounds, so one that has been made can seem unstable, most of all where that element is among its competing phases. In our tests, the formation energies of CoSb, Co₂P, Zr₂Co, HfCo₂, FeGe, FeSi and Cr₃Si lay about 0.1 to 0.2 eV per atom above measured ones, but those of Pt's alloys with Cr or Fe (CrPt₃, FePt, FePt₃ and Fe₃Pt) lay about as far below.", "r²SCAN can give a metal moments that are too large, or that the real one lacks, and can choose the wrong order."], "structure": {"cell": {"a": 5.884, "c": 3.252}, "sites": [["Ta", "4g", 0.1811, 0.6811, 0], ["Fe", "2b", 0, 0, 0.5], ["B", "4h", 0.3916, 0.8916, 0.5]], "relaxed_in": "r²SCAN", "before_relaxation": {"source": "a calculated one from the Materials Project", "space_group": "P4/mbm", "cell": {"a": 5.721, "c": 3.414}, "sites": [["Ta", "4g", 0.1798, 0.6798, 0], ["Fe", "2b", 0, 0, 0.5], ["B", "4h", 0.3844, 0.8844, 0.5]]}}, "values": {"formation_energy_eV_per_atom": -0.717, "energy_above_hull_meV_per_atom": 0, "cohesive_energy_eV_per_atom": 7.31, "band_gap_eV": 0.0, "states_at_fermi_level_per_eV_per_atom": 0.33, "unenhanced_sommerfeld_coefficient_mJ_per_K2_per_mol_of_atoms": 0.77, "density_g_per_cm3": 12.96, "volume_Å3_per_atom": 11.26, "magnetic_order": "antiferromagnetic", "kind_of_order_is_decided_in_this_method": true, "net_moment_μB_per_formula_unit": 0.0, "formation_energy_with_spin_orbit_eV_per_atom": -0.718, "band_gap_with_spin_orbit_eV": 0.0, "states_at_fermi_level_with_spin_orbit_per_eV_per_atom": 0.32, "dimensions_of_bonding": 3, "is_polar": false, "nearest_neighbours_Å": {"B–B": 1.8, "Fe–B": 2.39, "Ta–B": 2.39}, "neighbours": {"Ta": "6 B at 2.39 Å, 4 Fe at 2.70 Å and 7 Ta (1 at 3.01, 4 at 3.05 and 2 at 3.25 Å)", "Fe": "4 B at 2.39 Å and 8 Ta at 2.70 Å", "B": "1 B at 1.80 Å, 6 Ta at 2.39 Å and 2 Fe at 2.39 Å"}, "shortest_distances_of_other_pairs_Å": {"Fe–Fe": 3.25}, "lowest_mixture_of_other_formulas": [{"formula": "TaB", "space_group": "Cmcm", "share_of_atoms": 0.8, "formation_energy_eV_per_atom": -0.884, "structure_is_from": "the Materials Project"}, {"formula": "Fe", "share_of_atoms": 0.2}], "energy_above_that_mixture_meV_per_atom": -10}, "run_times": {"relaxation_and_ground_state": ["r²SCAN single point, 11 runs: from 4 s (10 atoms, 384 k-points, light settings) to 88 s (20 atoms, 192 k-points, spin-polarised, light settings) on 4 vCPUs, summing to 4.2 min.", "r²SCAN single point, 10 runs (spin-polarised): from 6 s to 21 s (both of those: 20 atoms, 192 k-points, light settings) on 16 vCPUs, summing to 1.8 min.", "r²SCAN relaxation, 2 runs (10 atoms, 350 k-points, spin-polarised): 54 s (6 steps) and 66 s (5 steps) on 16 vCPUs.", "r²SCAN single point with band energies (10 atoms, 784 k-points, bands at 256 k-points, spin-polarised): 19 s on 16 vCPUs (AMD EPYC).", "r²SCAN single point with density of states (10 atoms, 225 k-points, 1,800-point k-mesh for the density of states, spin-polarised): 37 s on 4 vCPUs (AMD EPYC).", "r²SCAN+SOC single point with density of states (10 atoms, 225 k-points, 1,800-point k-mesh for the density of states): 2.2 min on 16 vCPUs (Intel Xeon).", "Together these used 2.0 vCPU-hours."]}}